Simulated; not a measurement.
{"formula": "C28H28CoN2O12", "space_group": "P-1", "property": "Bader charges", "method": {"name": "r²SCAN+rVV10, with Bader's analysis of the density", "program": "our DFT code", "known_error": "In our tests on over 100 crystals, our DFT code's and VASP's mean charges of an element differed by 0.01 e in the median, and by about 0.3 e at most, in perchlorates, where our DFT code's match a calculation with all the electrons."}, "notes": ["Sites are numbered by element in the order of the structure's list, and are given only where an element's atoms differ by 0.05 e or more.", "A Bader charge is not an oxidation state: in a salt it's usually smaller, and in an alloy it also counts how the atoms share the space.", "Our own script averages the atoms' charges, and gives any maximum of the density on a bond between two like atoms of a non-metal or metalloid to those atoms.", "The remaining notes are on the crystal's structure and ground state.", "Without a U, the gap in r²SCAN+rVV10 of a compound with moments on an open d shell can be several times too narrow.", "r²SCAN+rVV10 can choose the wrong magnetic order, or give one to a crystal that really has none."], "caution": "The crystal's structure or ground state is in some doubt; see the notes after the results.", "values": {"mean_charges_e": {"N": -1.35, "H": 0.26, "Co": 1.45, "C": 0.33, "O": -1.26}, "charges_of_unlike_sites_e": {"H1": 0.64, "H2": 0.6, "H3": 0.11, "H4": 0.61, "H5": 0.63, "H6": 0.07, "H7": 0.08, "H8": 0.12, "H9": 0.06, "H10": 0.12, "H11": 0.17, "H12": 0.09, "H13": 0.13, "H14": 0.16, "C1": 1.7, "C2": -0.04, "C3": -0.04, "C4": -0.04, "C5": -0.03, "C6": -0.03, "C7": -0.01, "C8": 0.04, "C9": -0.02, "C10": 1.77, "C11": 0.49, "C12": 0.03, "C13": 0.48, "C14": 0.28}, "mean_basin_volumes_Å3": {"N": 10.1, "H": 4.3, "Co": 9.4, "C": 9.0, "O": 16.3}}, "structure": {"cell": {"a": 7.37, "b": 7.73, "c": 10.75, "alpha": 89.87, "beta": 82.28, "gamma": 85.03}, "sites": [["N", "2i", 0.4701, 0.7605, 0.1957], ["H", "2i", 0.0081, 0.8609, 0.7937], ["H", "2i", 0.0658, 0.6196, 0.1044], ["H", "2i", 0.0833, 0.1522, 0.4823], ["H", "2i", 0.0989, 0.4186, 0.1027], ["H", "2i", 0.1439, 0.7481, 0.8676], ["H", "2i", 0.1918, 0.3786, 0.3371], ["H", "2i", 0.1996, 0.4495, 0.7934], ["H", "2i", 0.2703, 0.8902, 0.5313], ["H", "2i", 0.3091, 0.6752, 0.6509], ["H", "2i", 0.349, 0.2171, 0.9684], ["H", "2i", 0.4051, 0.5112, 0.2314], ["H", "2i", 0.4195, 0.1033, 0.3866], ["H", "2i", 0.441, 0.4205, 0.9477], ["H", "2i", 0.4536, -0.0104, 0.8314], ["Co", "1a", 0, 0, 0], ["C", "2i", 0.0792, 0.1393, 0.7342], ["C", "2i", 0.1359, 0.2658, 0.5185], ["C", "2i", 0.1371, 0.2832, 0.6477], ["C", "2i", 0.1987, 0.3932, 0.4368], ["C", "2i", 0.1971, 0.434, 0.6935], ["C", "2i", 0.2588, 0.562, 0.6122], ["C", "2i", 0.2621, 0.543, 0.4825], ["C", "2i", 0.331, 0.6788, 0.3973], ["C", "2i", 0.3335, 0.8503, 0.4376], ["C", "2i", 0.3764, 0.7867, 0.9848], ["C", "2i", 0.4002, 0.639, 0.2729], ["C", "2i", 0.4132, 0.9708, 0.3569], ["C", "2i", 0.4814, 0.9235, 0.2355], ["C", "2i", 0.4734, 0.2812, 0.9371], ["O", "2i", 0.0126, 0.7907, 0.8725], ["O", "2i", 0.0378, 0.0026, 0.6862], ["O", "2i", 0.0798, 0.1648, 0.8513], ["O", "2i", 0.1617, 0.5244, 0.0911], ["O", "2i", 0.269, 0.9132, 0.0309], ["O", "2i", 0.3786, 0.7162, 0.8798]], "relaxed_in": "r²SCAN+rVV10", "starting_structure": "a measured one from the Crystallography Open Database"}, "ground_state": {"method": "r²SCAN+rVV10", "program": "our DFT code", "energy_above_hull_meV_per_atom": 163, "magnetic_order": "ferromagnetic", "kind_of_order_is_decided_in_this_method": false}, "notes_on_the_results": {"notes": ["The remaining notes are on the crystal's structure and ground state.", "Its volume ends 5% smaller than in the measured structure from which it began. The calculation leaves out thermal and zero-point expansion.", "The magnetic order is undecided, since the lowest states are too close to rank with confidence. The spins lie 7.4 Å or more apart and hardly couple, so they would be paramagnetic at all but the lowest temperatures."]}, "run_times": {"this_property": ["Our DFT code, r²SCAN+rVV10 single point with Bader charges, with its SCF unconverged (71 atoms, 90 k-points, spin-polarised): 11 min on 16 vCPUs (AMD EPYC).", "Our DFT code, r²SCAN+rVV10 single point with Bader charges (71 atoms, 90 k-points, spin-polarised): 9.2 min on 32 vCPUs (AMD EPYC).", "Together these used 7.9 vCPU-hours."]}}